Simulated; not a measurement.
{"formula": "GeSi64", "space_group": "P-43m", "property": "band gap", "method": {"name": "HSE06, without phonons or spin–orbit coupling", "program": "dft", "known_error": "In our tests HSE06 closed several narrow gaps, of up to 0.3 eV, and an optical one of 0.75 eV. A zero can also be false where the real crystal has a lower symmetry."}, "structure": {"cell": {"a": 10.92}, "sites": [["Ge", "1a", 0, 0, 0], ["Si", "4e", 0.1324, 0.1324, 0.1324], ["Si", "4e", 0.2563, 0.2563, 0.2563], ["Si", "4e", 0.6249, 0.6249, 0.6249], ["Si", "4e", 0.7496, 0.7496, 0.7496], ["Si", "6f", 0.2546, 0, 0], ["Si", "6g", 0.2504, 0.5, 0.5], ["Si", "12h", 0.2504, 0.5, 0], ["Si", "12i", 0.1264, 0.1264, 0.6239], ["Si", "12i", 0.3765, 0.3765, 0.1245]], "relaxed_in": "r²SCAN", "starting_structure": "a calculated one from the Open Quantum Materials Database"}, "values": {"band_gap_eV": 0.0}, "ground_state": {"method": "r²SCAN", "program": "dft", "energy_above_hull_meV_per_atom": 70, "band_gap_eV": 0.0, "magnetic_order": "none"}, "notes_on_the_results": {"notes": ["The remaining notes are on the crystal's structure and ground state.", "The ground state's Fermi level lies about 0.3 eV above a gap of about 0.8 eV, with 2 electrons between them for every 65 atoms."]}, "run_times": {"this_property": ["HSE06 single point with band energies (65 atoms, 4 k-points, bands at 4 k-points): 5.4 min on 32 vCPUs (AMD EPYC)."]}}